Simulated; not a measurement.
{"formula": "BaCaGdSbO6", "space_group": "C2/c", "property": "relaxed structure and formation energy", "method": {"name": "r²SCAN", "program": "dft", "known_error": "On oxides and halides in our tests, it missed measured formation enthalpies by 0.07 eV per atom and volumes by 1% on average. Its competing phases and elements may have used any of our builds. Put on one zero, their energies agreed within 0.13 meV per atom in nine of ten, but about one magnetic run in fifty ended in another state."}, "notes": ["The values with spin–orbit coupling rest on a further run, with no atom moved and the spins started along c. All the others leave it out.", "The hull is built from a list of measured and predicted phases of these elements, in the same method. Most of those were relaxed by a learned potential and then loosely by DFT, which in a few left the potential's cell as it was.", "A label such as O1 counts that element's sites, in the structure's order.", "The gap in r²SCAN is typically 20 to 30% too narrow, by our tests.", "r²SCAN can choose the wrong magnetic order, or give one to a crystal that really has none."], "caution": "Some of these results are doubtful; see the notes after them.", "values": {"formation_energy_eV_per_atom": -2.853, "energy_above_hull_meV_per_atom": 52, "cohesive_energy_eV_per_atom": 5.63, "band_gap_eV": 4.44, "gap_is_direct": false, "least_direct_gap_eV": 4.63, "density_g_per_cm3": 6.34, "volume_Å3_per_atom": 14.46, "magnetic_order": "antiferromagnetic", "kind_of_order_is_decided_in_this_method": false, "net_moment_μB_per_formula_unit": 0.0, "formation_energy_with_spin_orbit_eV_per_atom": -2.849, "band_gap_with_spin_orbit_eV": 4.42, "dimensions_of_bonding": 3, "is_polar": false, "nearest_neighbours_Å": {"Sb–O": 1.97, "Gd–O": 2.23, "Ca–O": 2.41, "Ba–O": 2.71}, "neighbours": {"Ba": "10 O at 2.71 to 3.11 Å [2 more O at 3.63 Å]", "Ca": "10 O (4 at 2.41 to 2.45 and 6 at 2.98 to 3.22 Å) [2 more O at 3.47 Å]", "Gd": "6 O (2 at 2.23, 2 at 2.29 and 2 at 2.31 Å) [GdO₆ octahedron, angles 87 to 93°]", "Sb": "6 O (2 at 1.97, 2 at 2.01 and 2 at 2.02 Å) [SbO₆ octahedron]", "O1": "1 Sb at 2.02 Å, 1 Gd at 2.31 Å, 2 Ca at 2.45 and 2.98 Å and 1 Ba at 2.89 Å", "O2": "1 Sb at 2.01 Å, 1 Gd at 2.29 Å, 1 Ca at 2.41 Å and 2 Ba at 2.86 and 3.11 Å", "O3": "1 Sb at 1.97 Å, 1 Gd at 2.23 Å, 2 Ba at 2.71 and 2.74 Å and 2 Ca at 3.20 and 3.22 Å"}, "shortest_distances_of_other_pairs_Å": {"Ca–Sb": 3.53, "Ca–Gd": 3.54, "Ba–Gd": 3.55, "Ba–Sb": 3.55}, "lowest_mixture_of_other_formulas": [{"formula": "Ba2GdSbO6", "space_group": "Fm-3m", "share_of_atoms": 0.5, "formation_energy_eV_per_atom": -2.904, "structure_is_from": "the Materials Project"}, {"formula": "Ca2GdSbO6", "space_group": "Pc", "share_of_atoms": 0.5, "formation_energy_eV_per_atom": -2.906, "structure_is_by_analogy": true}], "energy_above_that_mixture_meV_per_atom": 52}, "structure": {"cell": {"a": 8.32, "b": 8.298, "c": 8.378, "beta": 90.09}, "sites": [["Ba", "4e", 0, 0.5128, 0.25], ["Ca", "4e", 0, 0.016, 0.25], ["Gd", "4c", 0.25, 0.25, 0], ["Sb", "4d", 0.25, 0.25, 0.5], ["O", "8f", 0.0185, 0.2017, 0.5536], ["O", "8f", 0.1958, 0.2296, 0.2671], ["O", "8f", 0.2088, 0.484, 0.4971]], "relaxed_in": "r²SCAN", "before_relaxation": {"source": "a calculated one from the Materials Project", "space_group": "P-1", "cell": {"a": 5.918, "b": 5.966, "c": 8.414, "alpha": 90.48, "beta": 90.43, "gamma": 90.23}, "sites": [["Ba", "2i", 0.0048, 0.5253, 0.7503], ["Ca", "2i", 0.4945, 0.0403, 0.7533], ["Gd", "1a", 0, 0, 0], ["Gd", "1h", 0.5, 0.5, 0.5], ["Sb", "1b", 0, 0, 0.5], ["Sb", "1e", 0.5, 0.5, 0], ["O", "2i", 0.0996, 0.9975, 0.2678], ["O", "2i", 0.2018, 0.2664, 0.5362], ["O", "2i", 0.232, 0.2967, 0.9726], ["O", "2i", 0.2718, 0.8065, 0.555], ["O", "2i", 0.312, 0.7777, 0.9522], ["O", "2i", 0.4426, 0.5512, 0.2338]]}}, "notes_on_the_results": {"notes": ["DFT reaches this structure both by itself and after a learned potential has taken the relaxation's first steps. No distortion of lower symmetry was looked for, except any that an order of spins or orbitals brings, so the crystal may be unstable against one.", "The lowest orders that were compared lie within 1 meV per magnetic atom of each other, so in this method the crystal would order only below about 10 K, if at all, unless other pairs of spins couple more strongly.", "The crystal's relaxation began in space group P-1 with 20 atoms in the primitive cell, and ended within 0.03 Å of the higher symmetry of space group C2/c.", "Through its 10 O, Ba shares faces with 2 Ca, 2 Gd and 2 Sb, edges with 2 Ba, 2 Ca, 2 Gd and 2 Sb, and corners with 4 Ba and 6 Ca. Through its 10 O, Ca shares faces with 2 Ba, 2 Ca, 2 Gd and 2 Sb, edges with 2 Ba, 2 Gd and 2 Sb, and corners with 6 Ba. Through its 6 O, Gd shares faces with 2 Ba and 2 Ca, edges with 2 Ba and 2 Ca, and corners with 6 Sb. Through its 6 O, Sb shares faces with 2 Ba and 2 Ca, edges with 2 Ba and 2 Ca, and corners with 6 Gd.", "The formation energy is relative to bcc Ba, fcc Ca, ferromagnetic hcp Gd, rhombohedral Sb and O₂ molecules.", "Another structure of this formula, one from the Materials Project in space group Pnnn, lies 1 meV per atom above the crystal, which counts as a tie, and has nearly the same volume.", "The magnetic order is undecided, since the lowest states are too close to rank with confidence.", "The gap depends on the order: in r²SCAN and on the same k-points, another state, with a net moment of 7.0 μB per formula unit, has a gap that is 0.10 eV narrower.", "The band gap is indirect, from the zone-boundary point k = (0.5, 0.5, −0.5) to the zone-boundary point k = (1, 0, 0). The least direct gap lies at Γ. Here k is in the reciprocal axes of the conventional cell."]}, "run_times": {"relaxation_and_ground_state": ["The learned potential PET-OMat, first guess at the structure, which DFT may not use (20 atoms): 10 s on 4 vCPUs (AMD EPYC).", "r²SCAN single point, 2 runs (20 atoms, 36 k-points, spin-polarised): 22 to 39 s each on 4 vCPUs (Intel Xeon 6975P-C).", "r²SCAN single point, 10 runs (spin-polarised): from 9 s (20 atoms, 36 k-points, light settings) to 25 s (20 atoms, 150 k-points) on 16 vCPUs, summing to 2.4 min.", "r²SCAN relaxation, 2 runs (20 atoms, spin-polarised): 43 s (24 k-points, 6 steps) and 2.7 min (36 k-points, 8 steps) on 4 vCPUs (Intel Xeon).", "r²SCAN relaxation, 3 runs (spin-polarised): from 40 s (20 atoms, 150 k-points, 2 steps) to 2.3 min (40 atoms, 96 k-points, 2 steps) on 16 vCPUs (Intel Xeon), summing to 4.4 min.", "r²SCAN relaxation (20 atoms, 36 k-points, spin-polarised, 7 steps): 5 s on one H100 GPU.", "r²SCAN single point with band energies (20 atoms, 150 k-points, bands at 132 k-points, spin-polarised): 34 s on 16 vCPUs (AMD EPYC).", "r²SCAN single point with band energies, 2 runs (20 atoms, spin-polarised): 32 s (24 k-points, bands at 12 k-points) and 77 s (150 k-points, bands at 58 k-points) on 4 vCPUs.", "r²SCAN+SOC single point with band energies (20 atoms, 24 k-points, bands at 12 k-points): 2.5 min on 4 vCPUs (Intel Xeon Platinum 8488C).", "Together these used 2.6 vCPU-hours and 5 s of an H100."]}}